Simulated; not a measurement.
{"formula": "Sr3Ga2Si2", "space_group": "Immm", "property": "Bader charges", "method": {"name": "r²SCAN, with Bader's analysis of the density", "program": "our DFT code", "known_error": "In our tests on over 100 crystals, our DFT code's and VASP's mean charges of an element differed by 0.01 e in the median, and by about 0.3 e at most, in perchlorates, where our DFT code's match a calculation with all the electrons."}, "notes": ["A Bader charge is not an oxidation state: in a salt it's usually smaller, and in an alloy it also counts how the atoms share the space.", "Our own script averages the atoms' charges, and gives any maximum of the density on a bond between two like atoms of a non-metal or metalloid to those atoms.", "Electrons between the atoms, as in an electride, count as an atom's unless the density has a maximum there."], "structure": {"cell": {"a": 4.162, "b": 4.788, "c": 18.932}, "sites": [["Sr", "2a", 0, 0, 0], ["Sr", "4j", 0.5, 0, 0.1833], ["Ga", "4i", 0, 0, 0.4353], ["Si", "4j", 0.5, 0, 0.3629]], "relaxed_in": "r²SCAN", "starting_structure": "a calculated one, made by putting other elements into a structure from the Materials Project or the Crystallography Open Database and relaxing it with the learned potential PET-OMat"}, "values": {"mean_charges_e": {"Sr": 1.33, "Ga": -0.57, "Si": -1.42}, "mean_basin_volumes_Å3": {"Sr": 21.4, "Ga": 25.2, "Si": 37.0}}, "ground_state": {"method": "r²SCAN", "program": "our DFT code", "energy_above_hull_meV_per_atom": 0, "magnetic_order": "none"}, "run_times": {"this_property": ["Our DFT code, r²SCAN single point with Bader charges (7 atoms, 512 k-points): 27 s on 4 vCPUs (AMD EPYC)."]}}